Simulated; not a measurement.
{"formula": "Ta2NbZn", "space_group": "P2_1/m", "property": "plasma frequency and Fermi velocity", "method": {"name": "r²SCAN", "program": "The DFT code and BoltzTraP2 26.3.1", "known_error": "In our tests on 28 metals, its plasma frequencies missed the measured ones by 13% in the median and were mostly too high, most of all in the magnets Fe and FeSn, at 1.7 and 2.6 times the measured."}, "notes": ["BoltzTraP2 interpolated the bands from 8613 irreducible k-points. The sums over the Fermi surface are at 300 K, without spin–orbit coupling. The plasma frequency is Drude's, unscreened. All electrons are taken to have one mean free path λ, which isn't calculated. Correlations that make electrons heavier are left out."], "structure": {"cell": {"a": 2.847, "b": 4.629, "c": 10.458, "beta": 97}, "sites": [["Ta", "2e", 0.0681, 0.25, 0.1904], ["Ta", "2e", 0.6313, 0.25, 0.9294], ["Nb", "2e", 0.1405, 0.25, 0.671], ["Zn", "2e", 0.518, 0.25, 0.4325]], "relaxed_in": "r²SCAN", "starting_structure": "a calculated one from the Alexandria database"}, "values": {"plasma_frequency_eV": 4.17, "rms_fermi_velocity_1e5_m_per_s": 3.64, "resistivity_times_mean_free_path_1e-16_ohm_m2": 11.3, "lowest_plasma_frequency_eV": 3.58, "highest_plasma_frequency_eV": 4.71, "resistivity_times_mean_free_path_along_best_axis_1e-16_ohm_m2": 8.72, "resistivity_times_mean_free_path_along_worst_axis_1e-16_ohm_m2": 15.8}, "ground_state": {"method": "r²SCAN", "program": "dft", "energy_above_hull_meV_per_atom": 72, "magnetic_order": "none"}, "notes_on_the_results": {"notes": ["The plasma frequency is 4.71 eV along b, 4.14 at 21° from a and 3.58 at 12° from [101], with a root mean square of 4.17. On their own k-mesh, these sums have 0.86 states per eV and atom at the Fermi level.", "The resistivity times λ is 8.72 × 10⁻¹⁶ Ω m² along b, 11.3 at 12° from a and 15.8 at 12° from the normal to the ab plane, with a harmonic mean of 11.3."]}, "run_times": {"this_property": ["r²SCAN single point with band energies, 14 runs (8 atoms, 330 k-points): from 10 s (bands at 160 k-points) to 27 s (bands at 1,723 k-points) on 16 vCPUs (AMD EPYC), summing to 4.4 min.", "BoltzTraP2, band interpolation and Boltzmann transport, 4 runs (8 atoms, 7 bands): from 4 s (160 irreducible k-points) to 69 s (3,154 irreducible k-points) on 4 vCPUs (AMD EPYC), summing to 89 s.", "BoltzTraP2, band interpolation and Boltzmann transport (8 atoms, 7 bands, 8,613 irreducible k-points): 3.6 min on 32 vCPUs (AMD EPYC).", "Together these used 3.2 vCPU-hours."]}}